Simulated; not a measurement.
{"formula": "C14H11BrN2O4", "space_group": "P-1", "property": "spin–orbit splittings at the band edges", "method": {"name": "r²SCAN with spin–orbit coupling", "program": "dft", "known_error": "In our tests on 11 semiconductors with no atom heavier than tellurium, r²SCAN's split-off energies were typically 5% under the measured ones (in Carrier and Wei, arXiv:cond-mat/0403409), while its gaps are usually too narrow, and its spin splittings have had only one test against measurement (Sakano et al., arXiv:1205.3005)."}, "notes": ["The bands, and so the gap, were made self-consistent with spin–orbit coupling, with no atom moved.", "The crystal has an inversion, which with time reversal keeps every level twofold, so no band's spins are split.", "Coordinates of k are in the reciprocal axes of the conventional cell."], "caution": "The crystal's structure or ground state is in some doubt; see the notes after the results.", "values": {"r²SCAN_gap_without_the_coupling_eV": 1.81, "r²SCAN_gap_with_the_coupling_eV": 1.81, "valence_top_at": "Γ", "conduction_bottom_at": "near k = (0.12, 0.46, 0.08)", "valence_spin_splitting_meV": 0, "valence_spin_splitting_coefficient_α_eV_Å": 0, "conduction_spin_splitting_meV": 0, "conduction_spin_splitting_coefficient_α_eV_Å": 0}, "structure": {"cell": {"a": 5.999, "b": 7.595, "c": 14.105, "alpha": 91.1, "beta": 85.85, "gamma": 78.97}, "sites": [["C", "2i", 0.0167, 0.0899, 0.1087], ["C", "2i", 0.0409, 0.3569, 0.3444], ["C", "2i", 0.0535, 0.4318, 0.2559], ["C", "2i", 0.1097, 0.0399, 0.7162], ["C", "2i", 0.1148, 0.9093, 0.2446], ["C", "2i", 0.1366, 0.4593, 0.7767], ["C", "2i", 0.1676, 0.6135, 0.601], ["C", "2i", 0.1765, 0.9772, 0.1573], ["C", "2i", 0.2073, 0.869, 0.8525], ["C", "2i", 0.2327, 0.1833, 0.4628], ["C", "2i", 0.2727, 0.9304, 0.7646], ["C", "2i", 0.276, 0.7851, 0.2997], ["C", "2i", 0.3477, 0.42, 0.721], ["C", "2i", 0.3566, 0.5036, 0.6337], ["H", "2i", 0.0663, 0.1457, 0.042], ["H", "2i", 0.1418, 0.0715, 0.4638], ["H", "2i", 0.1554, 0.0906, 0.6477], ["H", "2i", 0.1543, 0.285, 0.5172], ["H", "2i", 0.1851, 0.6752, 0.5329], ["H", "2i", 0.2117, 0.4058, 0.2115], ["H", "2i", 0.3505, 0.9469, 0.1258], ["H", "2i", 0.4105, 0.1355, 0.476], ["H", "2i", 0.447, 0.892, 0.7343], ["H", "2i", 0.4878, 0.7236, 0.1777], ["H", "2i", 0.5169, 0.481, 0.5912], ["O", "2i", 0.0872, 0.5745, 0.0877], ["O", "2i", 0.2373, 0.258, 0.3709], ["O", "2i", 0.2371, 0.7664, 0.3853], ["O", "2i", 0.2649, 0.292, 0.9055], ["N", "2i", 0.1023, 0.3883, 0.8705], ["N", "2i", 0.4656, 0.6944, 0.2472], ["Br", "2i", 0.4306, 0.7264, 0.9214]], "relaxed_in": "r²SCAN+rVV10", "starting_structure": "a measured one from the Crystallography Open Database"}, "ground_state": {"method": "r²SCAN+rVV10", "program": "dft", "energy_above_hull_meV_per_atom": 369, "magnetic_order": "none"}, "notes_on_the_results": {"notes": ["Without the coupling, neither edge is a threefold level that lies clear of the other bands, so no split-off energy is given.", "The remaining notes are on the crystal's structure and ground state.", "In our tests on crystals of molecules, so narrow a gap in r²SCAN+rVV10 was typically 25 to 40% narrower than HSE06's, which may itself be too narrow."]}, "run_times": {"this_property": ["r²SCAN single point, 2 runs (64 atoms): 14 s (18 k-points) and 31 s (80 k-points) on 16 vCPUs (Intel Xeon).", "r²SCAN single point with band energies, 2 runs (64 atoms, 18 k-points): 25 s (bands at 53 k-points) and 28 s (bands at 30 k-points) on 16 vCPUs (Intel Xeon).", "r²SCAN+SOC single point with band energies (64 atoms, 18 k-points, with a search for the band edges over many further k-points): 50 s on 16 vCPUs (Intel Xeon).", "Together these used 39 vCPU-minutes."]}}